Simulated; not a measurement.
{"formula": "BaRuF6", "space_group": "P-1", "property": "magnetic ground state among collinear orders", "method": {"name": "r²SCAN", "program": "dft", "known_error": "On insulators without a U in our tests, it told rightly whether a magnet has a net moment or is an antiferromagnet in 124 of 135, missed measured ordered moments by 0.4 μB on average, and gave an order to 9 of 22 that really have none. Its competing phases and elements may have used any of our builds. Put on one zero, their energies agreed within 0.13 meV per atom in nine of ten, but about one magnetic run in fifty ended in another state."}, "notes": ["The moments are spins alone, and a site's is that within a sphere whose radius is about 0.4 of its atom's shortest bond. That holds only a third to three quarters of a 4d or 5d ion's spin.", "A label such as F3 counts that element's sites, in the structure's order."], "caution": "Some of these results are doubtful; see the notes after them.", "values": {"magnetic_order": "ferromagnetic", "kind_of_order_is_decided_in_this_method": false, "net_moment_μB_per_formula_unit": 2.0, "magnetisation_T": 0.2, "site_moments_μB": {"Ru": 1.16, "F3": 0.04, "F1": 0.1, "F2": 0.04}, "list_of_orders_from_another_structure_or_filling": [{"order": "spins opposed in all of the Ru–Ru pairs at 4.82 Å, none at 4.86 Å and none at 5.02 Å", "energy_meV_per_magnetic_atom": -0.1}, {"order": "parallel spins", "energy_meV_per_magnetic_atom": 0}, {"order": "spins opposed in none of the Ru–Ru pairs at 4.82 Å, none at 4.86 Å and all at 5.02 Å", "energy_meV_per_magnetic_atom": 0.1}, {"order": "spins opposed in all of the Ru–Ru pairs at 4.82 Å, all at 4.86 Å and all at 5.02 Å", "energy_meV_per_magnetic_atom": 0.3}]}, "structure": {"cell": {"a": 4.824, "b": 4.858, "c": 5.02, "alpha": 97.83, "beta": 98.12, "gamma": 98.01}, "sites": [["Ba", "1a", 0, 0, 0], ["Ru", "1h", 0.5, 0.5, 0.5], ["F", "2i", 0.1774, 0.272, 0.5731], ["F", "2i", 0.2637, 0.5683, 0.1764], ["F", "2i", 0.429, 0.8266, 0.7348]], "relaxed_in": "r²SCAN", "starting_structure": "a calculated one from the Alexandria database"}, "ground_state": {"method": "r²SCAN", "program": "dft", "energy_above_hull_meV_per_atom": 0}, "notes_on_the_results": {"notes": ["By their coarse meshes of k-points, the list's energies can be several meV off.", "The runs in the list of orders had another structure, spin state or filling of the orbitals than the ground state, so their energies don't measure the coupling of its spins.", "The lowest orders that were compared lie within 1 meV per magnetic atom of each other, so in this method the crystal would order only below about 10 K, if at all, unless other pairs of spins couple more strongly.", "The crystal's relaxation began in space group R-3 with 8 atoms in the primitive cell, and didn't keep that symmetry.", "The magnetic order is undecided, since the lowest states are too close to rank with confidence. One of them has opposed spins and no net moment, and the values are for another.", "No state is clearly lower than this one, of those found from 13 collinear starts. The list's distances and energies, per Ru, are from rougher runs with fewer k-points, on one structure close to the final one. With the two compared states relaxed and with the full k-points, the best other state lies 0.1 meV per Ru lower. That is so slight that parallel spins are shown by convention. In the rougher runs, an opposed order at +0.3 meV per Ru has a gap in r²SCAN that is 0.16 eV wider than parallel spins'. The list leaves out further states, from +0.4 up.", "The starting structure's symmetry leaves electrons in a partly filled degenerate level, so strains that split it were tried too, and led to this state.", "Parallel spins gain 683 meV per Ru on leaving the crystal's symmetry, under which the electrons share a degenerate level's orbitals equally. That comes from filling some of those orbitals rather than others, together with the distortion, and mostly from the filling if the atoms hardly move.", "Without a U, the gap in r²SCAN of a compound with moments on an open d shell can be several times too narrow.", "The ground state leaves out spin–orbit coupling, which is strong on Ru, and can change or remove the moments, and with them the order and any gap."]}}